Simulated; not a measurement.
{"formula": "Sr2FeO3F", "space_group": "P4/nmm", "property": "dielectric response", "method": {"name": "r²SCAN+U (U = 2.5 eV on Fe) finite displacements for the vibrations and the Born charges, by forces and Berry phases, and HSE06 perturbation theory for the electronic permittivity, at 0 K, in its magnetic order and averaged over that order's domains", "program": "dft", "known_error": "In our tests of this method on magnetic insulators in which HSE06 gave a value, most of them with a U, the electronic permittivity was typically 5% from the measured one (12 crystals, whose mean errors reached 10%), and the static one typically 7% (15, many measured at room temperature, whose mean errors reached 21%)."}, "notes": ["Perturbation theory here doesn't take r²SCAN with spin, so the electronic permittivity is HSE06's, on the same structure.", "The indices and the reflectance, at normal incidence, hold well below the gap and above the vibrations, and the polarisability is by Clausius and Mossotti's relation. A single permittivity is a mean over directions, and the single index and the reflectance follow from the mean electronic permittivity. The principal indices are listed lowest first, and the birefringence is their spread.", "Tensors have x along a and y in the plane of a and b, and a Born tensor is that of the atom at its site's listed position, with a row for each direction of the field. An element's sites are numbered in the structure's order.", "The listed frequencies are harmonic, at Γ and transverse, with each degenerate set given once. Stability away from Γ wasn't calculated.", "The remaining notes are on the crystal's structure and ground state.", "In our tests on oxides, the gap in r²SCAN with a U missed measured ones by 0.5 eV on average, and was about as often too wide as too narrow.", "r²SCAN+U can choose the wrong magnetic order, or give one to a crystal that really has none."], "values": {"static_permittivity": 17.6, "electronic_permittivity": 3.64, "ionic_permittivity": 13.9, "refractive_index": 1.91, "principal_refractive_indices": [1.797, 1.959, 1.959], "birefringence": 0.163, "reflectance_below_the_gap": 0.097, "electronic_polarisability_Å3_per_formula_unit": 11.0, "static_permittivity_tensor": [[21.3, 0, 0], [0, 21.3, 0], [0, 0, 10.2]], "electronic_permittivity_tensor": [[3.84, 0, 0], [0, 3.84, 0], [0, 0, 3.23]], "born_charges_e": [{"site": "Sr1", "mean": 2.29, "tensor": [[2.36, 0, 0], [0, 2.36, 0], [0, 0, 2.15]]}, {"site": "Sr2", "mean": 2.55, "tensor": [[2.29, 0, 0], [0, 2.29, 0], [0, 0, 3.09]]}, {"site": "Fe", "mean": 3.37, "tensor": [[4.0, 0, 0], [0, 4.0, 0], [0, 0, 2.11]]}, {"site": "O1", "mean": -2.02, "tensor": [[-1.84, 0, 0], [0, -1.84, 0], [0, 0, -2.39]]}, {"site": "O2", "mean": -2.37, "tensor": [[-2.06, 0, 0], [0, -3.58, 0], [0, 0, -1.48]]}, {"site": "F", "mean": -1.45, "tensor": [[-1.17, 0, 0], [0, -1.17, 0], [0, 0, -1.99]]}], "infrared_active_frequencies_cm-1": [87, 98, 144, 169, 206, 231, 284, 326, 428, 583, 625], "permittivity_that_each_adds": [4.62, 1.19, 0.42, 2.27, 0.71, 0.34, 0.96, 2.68, 0.13, 0.51, 0.1], "other_optical_frequencies_cm-1": [56, 107, 138, 143, 183, 186, 227, 253, 258, 258, 276, 326, 467, 583, 625], "highest_polar_longitudinal_frequency_cm-1": 677}, "structure": {"origin_choice": 2, "cell": {"a": 3.865, "c": 13.154}, "sites": [["Sr", "2c", 0.25, 0.25, 0.1045], ["Sr", "2c", 0.25, 0.25, 0.3771], ["Fe", "2c", 0.25, 0.25, 0.7719], ["O", "2c", 0.25, 0.25, 0.9174], ["O", "4f", 0.75, 0.25, 0.2544], ["F", "2c", 0.25, 0.25, 0.5658]], "relaxed_in": "r²SCAN+U (U = 2.5 eV on Fe)", "starting_structure": "a measured one from the Crystallography Open Database"}, "ground_state": {"method": "r²SCAN+U", "program": "dft", "energy_above_hull_meV_per_atom": 3, "magnetic_order": "antiferromagnetic"}, "notes_on_the_results": {"notes": ["Of the 13.9 that the ions add to the mean permittivity, 4.62 comes from the vibration at 87 cm⁻¹ (kinetic energy 83% F and 17% Sr), 2.68 from that at 326 cm⁻¹ (76% O and 22% Fe) and 2.27 from that at 169 cm⁻¹ (46% O, 28% Sr and 24% Fe). The polar vibrations' mean frequency, weighted by what each adds and taken over inverse squares, is 124 cm⁻¹.", "The lowest optical vibration's kinetic energy is 68% Sr, 18% Fe and 14% O, and the highest one's 88% O.", "The structure's symmetry forbids piezoelectricity.", "For comparison, the crystal was relaxed again and calculated wholly in PBEsol, with a U of 3.5 eV on Fe. Its volume there is 1.7% smaller. That gives a mean electronic permittivity of 4.55 and a static one of 22.0, with the lowest vibration at 52 cm⁻¹. That relaxation, and any run in PBEsol with phonons or Berry phases, count in this record's times, but not in its values."]}, "run_times": {"this_property": ["r²SCAN+U finite-difference Γ-point phonons with their ground state (28 atoms, 36 k-points, spin-polarised): 18 min on 16 vCPUs (AMD EPYC).", "r²SCAN+U single point with Berry-phase polarisation, 19 runs (28 atoms, 108 k-points, spin-polarised): 2.5 to 5.1 min each on 16 vCPUs (AMD EPYC), summing to 76 min.", "HSE06 single point (28 atoms, 16 k-points, spin-polarised): 51 s on 16 vCPUs (AMD EPYC).", "HSE06 DFPT permittivity and Born charges with their ground state (28 atoms, 16 k-points, spin-polarised): 16 min on 32 vCPUs (AMD EPYC).", "PBEsol+U single point (28 atoms, 32 k-points, spin-polarised): 18 s on 4 vCPUs (AMD EPYC).", "PBEsol+U single point (28 atoms, 100 k-points, spin-polarised): 13 s on 16 vCPUs (AMD EPYC).", "PBEsol+U relaxation (28 atoms, 32 k-points, spin-polarised, 8 steps): 16 s on 16 vCPUs (AMD EPYC).", "PBEsol+U single point with band energies, 2 runs (28 atoms, 100 k-points, spin-polarised): 15 s (bands at 12 k-points) and 24 s (bands at 39 k-points) on 16 vCPUs (AMD EPYC).", "PBEsol+U DFPT Γ-point phonons, permittivity and Born charges with their ground state (28 atoms, 36 k-points, 48-point k-mesh for the field's response in a reduced basis, spin-polarised): 18 min on 16 vCPUs (AMD EPYC).", "Together these used 39 vCPU-hours."]}}